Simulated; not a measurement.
{"formula": "TiRh4Al3", "space_group": "P4/mmm", "property": "relaxed structure and formation energy", "method": {"name": "r²SCAN", "program": "dft", "known_error": "On alloys and other crystals with few anions or none in our tests, it missed measured formation enthalpies by 0.05 eV per atom and volumes by 1.5% on average. Its competing phases and elements may have used any of our builds. Put on one zero, their energies agreed within 0.13 meV per atom in nine of ten, but about one magnetic run in fifty ended in another state."}, "notes": ["A learned potential took the relaxation's first steps, and DFT finished it. No distortion of lower symmetry was looked for, except any that an order of spins or orbitals brings, so the crystal may be unstable against one.", "The hull is built from a list of measured and predicted phases of these elements, in the same method. Most of those were relaxed by a learned potential and then loosely by DFT, which in a few left the potential's cell as it was.", "In our tests the cohesive energies of 22 transition metals missed by 0.4 eV per atom on average, and a compound carries its elements' errors in proportion.", "The states at the Fermi level are averaged over about 0.1 eV.", "A label such as Al1 counts that element's sites, in the structure's order.", "The formation energy is relative to ω-Ti (lower in r²SCAN than its usual form), fcc Rh and fcc Al.", "Our list of phases has no other structure of this formula, so none was compared."], "structure": {"cell": {"a": 4.254, "c": 6.018}, "sites": [["Ti", "1a", 0, 0, 0], ["Rh", "4i", 0, 0.5, 0.2531], ["Al", "1b", 0, 0, 0.5], ["Al", "1c", 0.5, 0.5, 0], ["Al", "1d", 0.5, 0.5, 0.5]], "relaxed_in": "r²SCAN", "before_relaxation": {"source": "a calculated one from the Alexandria database", "space_group": "P4/mmm", "cell": {"a": 4.265, "c": 6.121}, "sites": [["Ti", "1a", 0, 0, 0], ["Rh", "4i", 0, 0.5, 0.2538], ["Al", "1b", 0, 0, 0.5], ["Al", "1c", 0.5, 0.5, 0], ["Al", "1d", 0.5, 0.5, 0.5]]}}, "values": {"formation_energy_eV_per_atom": -1.111, "energy_above_hull_meV_per_atom": 11, "cohesive_energy_eV_per_atom": 5.76, "band_gap_eV": 0.0, "states_at_fermi_level_per_eV_per_atom": 0.51, "unenhanced_sommerfeld_coefficient_mJ_per_K2_per_mol_of_atoms": 1.2, "density_g_per_cm3": 8.24, "volume_Å3_per_atom": 13.61, "magnetic_order": "none", "dimensions_of_bonding": 3, "is_polar": false, "nearest_neighbours_Å": {"Rh–Al": 2.59, "Ti–Rh": 2.62}, "neighbours": {"Ti": "8 Rh at 2.62 Å and 6 Al at 3.01 Å", "Rh": "6 Al (4 at 2.59 and 2 at 2.62 Å), 2 Ti at 2.62 Å and 6 Rh (1 at 2.97, 4 at 3.01 and 1 at 3.05 Å)", "Al1": "8 Rh at 2.59 Å, 4 Al at 3.01 Å and 2 Ti at 3.01 Å", "Al2": "8 Rh at 2.62 Å, 4 Ti at 3.01 Å and 2 Al at 3.01 Å", "Al3": "8 Rh at 2.59 Å and 6 Al at 3.01 Å"}, "lowest_mixture_of_other_formulas": [{"formula": "RhAl", "space_group": "Pm-3m", "share_of_atoms": 0.5, "formation_energy_eV_per_atom": -1.167, "structure_is_from": "the Materials Project"}, {"formula": "Rh2TiAl", "space_group": "I4/mmm", "share_of_atoms": 0.5, "formation_energy_eV_per_atom": -1.077, "structure_is_from": "OQMD"}], "energy_above_that_mixture_meV_per_atom": 11}, "notes_on_the_results": {"notes": ["The relaxed crystal is itself among the listed phases, one from Alexandria.", "No lower state came from starting with parallel spins."]}, "run_times": {"relaxation_and_ground_state": ["The learned potential PET-MAD, first guess at the structure, which DFT may not use (8 atoms): 16 s on 4 vCPUs (Intel Xeon).", "r²SCAN single point, 5 runs (8 atoms): from 6 s (256 k-points, light settings) to 10 s (768 k-points) on 4 vCPUs (AMD EPYC), summing to 37 s.", "r²SCAN relaxation (8 atoms, 360 k-points, 6 steps): 13 s on 4 vCPUs (AMD EPYC).", "r²SCAN single point with band energies (8 atoms, 392 k-points, bands at 207 k-points): 12 s on 4 vCPUs (AMD EPYC).", "Together these used 5.2 vCPU-minutes."]}}